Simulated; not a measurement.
{"formula": "Rb2LiRuCl6", "space_group": "P-3m1", "property": "a calculation that gave no result", "of": {"calculation": "magnetocrystalline anisotropy", "settings": {"functional": "r2SCAN", "self-consistent": false}}, "method": {"name": "magnetocrystalline anisotropy, for the crystal as relaxed in r²SCAN+rVV10", "program": "dft"}, "notes": ["The remaining notes are on the crystal's structure and ground state.", "Without a U, the gap in r²SCAN+rVV10 of a compound with moments on an open d shell can be several times too narrow.", "r²SCAN+rVV10 can choose the wrong magnetic order, or give one to a crystal that really has none."], "caution": "The crystal's structure or ground state is in some doubt; see the notes after the results.", "structure": {"cell": {"a": 6.907, "c": 5.912}, "sites": [["Rb", "2d", "1/3", "2/3", 0.2604], ["Li", "1a", 0, 0, 0], ["Ru", "1b", 0, 0, 0.5], ["Cl", "6i", 0.1616, 0.8384, 0.7337]], "relaxed_in": "r²SCAN+rVV10", "starting_structure": "a calculated one from the Materials Project"}, "ground_state": {"method": "r²SCAN+rVV10", "program": "dft", "energy_above_hull_meV_per_atom": 0, "magnetic_order": "antiferromagnetic", "kind_of_order_is_decided_in_this_method": false}, "notes_on_the_results": {"notes": ["The anisotropy is not settled, since second variation couldn't be solved, and self-consistent runs alone aren't made for an order of so low a symmetry. The finest k-mesh has 36 points, with a smearing of 0.05 eV.", "The remaining notes are on the crystal's structure and ground state.", "The magnetic order is undecided, since the lowest states are too close to rank with confidence.", "In its magnetic order, a distortion strains the crystal by up to 0.9% and shifts atoms by up to 0.04 Å, which is averaged out in the structure that is given.", "The ground state leaves out spin–orbit coupling, which is strong on Ru, and can change or remove the moments, and with them the order and any gap."]}, "run_times": {"this_calculation": ["r²SCAN single point with force-theorem magnetic anisotropy, stopped by an error (20 atoms, 36 k-points, spin-polarised): 82 s on 16 vCPUs (Intel Xeon).", "r²SCAN single point (20 atoms, 36 k-points, spin-polarised): 34 s on 16 vCPUs (Intel Xeon).", "pymatgen, Ewald sums of magnetic dipoles: 1 s on 4 vCPUs (AMD EPYC).", "Together these used 31 vCPU-minutes."]}}